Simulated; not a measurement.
{"material": "P6₃/mmc Ti₂AlC(0001) on P6₃/mmc Hf(0001)", "family": "joints between two conductors", "design": {"substrate": "Hf", "film": "Ti2AlC", "fit": 1}, "method": "One abrupt interface between two stoichiometric slabs in vacuum, at 0 K, with the film strained to the substrate. Indices are on the axes of each space group's standard setting. Each crystal was relaxed beforehand in r²SCAN+rVV10 in VASP. The learned potential PET-MAD ranked its faces and endings, and with D3 chose the arrangement, and but for magnetic metals and some other magnets set the film's thinning and inner displacements and each slab's far face, which DFT holds as they are. r²SCAN+rVV10 in our DFT code (PAW, 480 eV, dipole correction) relaxed up to 6 Å on each side of the interface, and the same atoms of each slab alone, for up to three pairs of endings. The values are those of the pair with the highest work of separation less the cost of its two cuts, which is the potential's less what the bare slabs gain in DFT.", "check_against_measurements": {"summary": "The works were compared with published values for 30 pairs. The 6 pairs of solid elements, whose values rest on estimated surface energies, were 0.27 J/m² off (root mean square), but the 24 of a metal on a carbide, nitride or boride, mostly measured as liquid drops and then raised by 28% (the median by which the solid metals' calculated surface energies exceed their liquids' measured surface tensions), were 1.3 J/m² too high on average, and their differences hardly beat predicting none (1.15 against 1.26 J/m²). The work functions of 41 faces, nearly all of elements, were 0.31 eV off, and 0.11 eV too low on average. Works between other compounds, and the distance, are unchecked. About a fifth of the library was added after this comparison: most of its magnets, ordered alloys and semimetals, every crystal of over 24 atoms, and those with Pr, Nd or a noble gas.", "properties": {"work of separation": {"bar": "missed, with an error in a change of 1.18 J/m², against a bar of 0.45 and 1.44 for predicting no change", "least_change_taken_as_resolved": "1.45 J/m²"}, "contact potential": {"bar": "missed, with an error in a change of 0.41 eV, against a bar of 0.30 and 0.82 for predicting no change", "least_change_taken_as_resolved": "0.45 eV"}}}, "warnings": ["Nothing tests how far the two crystals would react in time, or whether this interface could be grown. Other faces, endings or oxygen contents can give very different values."], "substrate": {"formula": "Hf", "space_group": "P6_3/mmc", "lattice_lengths_A": [3.183, 3.183, 5.022], "face": "(0001)", "cells_in_the_ending": 1, "outer_planes_before_relaxing": "Hf, Hf at 2.5 Å", "bare_work_function_eV": 4.63}, "film": {"formula": "Ti2AlC", "space_group": "P6_3/mmc", "lattice_lengths_A": [3.052, 3.052, 13.682], "face": "(0001)", "cells_in_the_ending": 1, "outer_planes_before_relaxing": "Ti, C at 1.1 Å, Ti at 2.3 Å", "on_the_relaxed_bare_face": "each element's outermost atom lies at a depth of 0.0 Å for Ti, 1.1 Å for C and 4.5 Å for Al", "note": "The lattice lengths are the unstrained crystal's, and the bare levels the strained film's.", "bare_work_function_eV": 4.82}, "fit": "13 cells of Ti₂AlC(0001) on 12 of Hf(0001), with [2-750] along [1-100], in 105.3 Å² and 164 atoms; the film is strained by +0.2% and +0.2% in the plane and −0.1% along its normal", "values": {"work_of_separation_J_per_m2": 4.14, "shortest_distance_across_A": 2.81, "contact_potential_eV": 0.19}, "standard_errors": {}, "definitions": {"work_of_separation_J_per_m2": "The energy to part the interface into two relaxed slabs, with the film still strained.", "shortest_distance_across_A": "The shortest distance between an atom of the substrate and one of the film.", "contact_potential_eV": "The film's work function less the substrate's, on the bare faces that join."}, "search": ["the learned potential PET-MAD, with D3's dispersion, relaxed 32 placings of 2 pairs of endings, and has a work of separation of 4.43 J/m² for this one", "Hf ends, before relaxing and in one cell of its face, in Hf, Hf at 2.5 Å", "Ti₂AlC ends, before relaxing and in one cell of its face, in Ti, C at 1.1 Å, Ti at 2.3 Å"], "other_endings": ["in the same DFT with Ti₂AlC ending in Al, Ti at 2.3 Å, which ranks 0.58 J/m² behind: contact potential −0.34 eV and work of separation 3.56 J/m², with a bare work function of 4.28 eV for Ti₂AlC and Al–Hf nearest across (its joined cell's furthest atom, of Al, moved 0.97 Å)"], "bonding": "shortest distance across 2.81 Å (Ti–Hf, the film's atom first); contacts within 1.17 times their covalent radii and 0.7 Å of both atoms' shortest: Ti–Hf 25.6 per nm² at 2.81–3.51 Å", "structure": {"cell_A": [[0.0, 11.025, 0.0], [-9.548, -5.513, 0.0], [0.0, 0.0, 38.4]], "symbols": "Hf Hf Hf Hf Hf Hf Hf Hf Hf Hf Hf Hf Hf Hf Hf Hf Hf Hf Hf Hf Hf Hf Hf Hf Hf Hf Hf Hf Hf Hf Hf Hf Hf Hf Hf Hf Hf Hf Hf Hf Hf Hf Hf Hf Hf Hf Hf Hf Hf Hf Hf Hf Hf Hf Hf Hf Hf Hf Hf Hf Al Ti C Ti Al Ti C Ti Al Ti C Ti Al Ti C Ti Al Ti C Ti Al Ti C Ti Al Ti C Ti Al Ti C Ti Al Ti C Ti Al Ti C Ti Al Ti C Ti Al Ti C Ti Al Ti C Ti Al Ti C Ti Al Ti C Ti Al Ti C Ti Al Ti C Ti Al Ti C Ti Al Ti C Ti Al Ti C Ti Al Ti C Ti Al Ti C Ti Al Ti C Ti Al Ti C Ti Al Ti C Ti Al Ti C Ti", "substrate_atoms": 60, "positions_from_the_learned_potential_A": [[-6.37, -1.84, 7.21], [-7.96, -0.92, 9.63], [-6.37, -1.84, 12.19], [-7.95, -0.95, 14.73], [-6.3, -1.86, 17.15], [-3.19, -1.84, 7.21], [-4.77, -0.92, 9.63], [-3.18, -1.84, 12.19], [-4.76, -0.9, 14.73], [-3.15, -1.76, 17.21], [-4.78, 0.92, 7.21], [-6.37, 1.84, 9.63], [-4.77, 0.92, 12.19], [-6.39, 1.83, 14.73], [-4.8, 1.0, 17.17], [-6.37, 3.67, 7.21], [-7.96, 4.59, 9.63], [-6.37, 3.68, 12.19], [-7.97, 4.58, 14.71], [-6.43, 3.68, 17.21], [-1.59, 0.92, 7.21], [-3.18, 1.84, 9.63], [-1.59, 0.92, 12.19], [-3.18, 1.85, 14.72], [-1.58, 0.96, 17.23], [-3.19, 3.67, 7.21], [-4.77, 4.59, 9.63], [-3.18, 3.68, 12.19], [-4.78, 4.59, 14.73], [-3.2, 3.7, 17.26], [-4.78, 6.43, 7.21], [-6.37, 7.35, 9.63], [-4.77, 6.43, 12.19], [-6.34, 7.33, 14.72], [-4.7, 6.43, 17.26], [-7.96, -4.59, 7.21], [-0.0, 1.84, 9.63], [-7.96, -4.59, 12.19], [-9.53, -3.69, 14.71], [-7.9, 6.38, 17.22], [-0.0, 3.67, 7.21], [-1.59, 4.59, 9.63], [-0.0, 3.68, 12.19], [-1.59, 4.58, 14.72], [-9.52, -1.93, 17.2], [-1.59, 6.43, 7.21], [-3.18, 7.35, 9.63], [-1.59, 6.43, 12.19], [-3.17, 7.36, 14.73], [-1.61, 6.39, 17.24], [-7.96, 0.92, 7.21], [-0.0, 7.35, 9.63], [-7.96, 0.92, 12.19], [-0.01, 7.34, 14.72], [-8.02, 0.85, 17.17], [-0.0, 9.19, 7.21], [-1.59, 10.11, 9.63], [-0.0, 9.19, 12.19], [-1.59, -0.91, 14.71], [-0.05, 9.17, 17.23], [-1.36, 5.89, 31.19], [-3.08, 5.46, 28.96], [-2.59, 7.16, 27.8], [-1.37, 5.89, 26.65], [-3.08, 5.46, 24.4], [-1.37, 5.89, 22.14], [-2.59, 7.15, 21.0], [-3.09, 5.46, 19.84], [-3.57, 3.77, 31.19], [-5.29, 3.34, 28.96], [-4.8, 5.04, 27.8], [-3.57, 3.77, 26.65], [-5.29, 3.34, 24.4], [-3.57, 3.76, 22.14], [-4.8, 5.04, 20.99], [-5.24, 3.33, 19.86], [-0.63, 2.92, 31.19], [-2.35, 2.49, 28.96], [-1.86, 4.19, 27.8], [-0.64, 2.92, 26.65], [-2.35, 2.49, 24.4], [-0.65, 2.92, 22.15], [-1.86, 4.19, 20.99], [-2.34, 2.47, 19.86], [-5.77, 1.65, 31.19], [-7.49, 1.22, 28.96], [-7.0, 2.92, 27.8], [-5.78, 1.65, 26.65], [-7.49, 1.22, 24.4], [-5.76, 1.64, 22.15], [-6.98, 2.94, 21.01], [-7.45, 1.26, 19.9], [-2.83, 0.8, 31.19], [-4.55, 0.37, 28.96], [-4.06, 2.07, 27.8], [-2.84, 0.8, 26.65], [-4.55, 0.37, 24.4], [-2.83, 0.78, 22.15], [-4.05, 2.05, 21.0], [-4.52, 0.32, 19.89], [-9.44, 5.46, 31.19], [-1.61, -0.47, 28.96], [-1.12, 1.22, 27.8], [-9.45, 5.46, 26.65], [-1.62, -0.48, 24.4], [-9.45, 5.46, 22.15], [-1.13, 1.21, 21.01], [-1.61, -0.51, 19.84], [-7.97, -0.47, 31.19], [-0.14, 4.61, 28.96], [-9.2, 0.8, 27.8], [-7.98, -0.48, 26.65], [-0.15, 4.61, 24.4], [-7.98, -0.46, 22.15], [-9.19, 0.82, 21.01], [-0.16, 4.67, 19.87], [-5.04, -1.32, 31.19], [-6.75, -1.75, 28.96], [-6.27, -0.05, 27.8], [-5.04, -1.32, 26.65], [-6.76, -1.75, 24.4], [-5.05, -1.34, 22.15], [-6.26, -0.05, 21.0], [-6.79, -1.74, 19.9], [-2.1, 8.86, 31.19], [-3.82, 8.43, 28.96], [-3.33, -0.9, 27.8], [-2.1, 8.85, 26.65], [-3.82, 8.43, 24.4], [-2.1, 8.84, 22.15], [-3.32, -0.93, 21.01], [-3.84, 8.38, 19.87], [-8.71, 2.5, 31.19], [-0.88, 7.58, 28.96], [-0.39, 9.28, 27.8], [-8.71, 2.49, 26.65], [-0.88, 7.58, 24.4], [-8.7, 2.51, 22.15], [-0.38, 9.28, 21.01], [-0.86, 7.61, 19.87], [-7.24, -3.44, 31.19], [-8.96, -3.87, 28.96], [-8.47, -2.17, 27.8], [-7.25, -3.44, 26.65], [-8.96, -3.87, 24.4], [-7.27, -3.44, 22.15], [-8.5, -2.16, 21.0], [-9.0, -3.85, 19.85], [-4.3, 6.74, 31.19], [-6.02, 6.31, 28.96], [-5.53, -3.02, 27.8], [-4.31, 6.73, 26.65], [-6.02, 6.31, 24.4], [-4.31, 6.73, 22.14], [-5.55, -3.03, 21.0], [-6.06, 6.31, 19.86], [-6.5, 4.62, 31.19], [-8.22, 4.19, 28.96], [-7.73, 5.89, 27.8], [-6.51, 4.61, 26.65], [-8.23, 4.19, 24.4], [-6.51, 4.62, 22.15], [-7.75, 5.9, 21.01], [-8.2, 4.21, 19.85]], "relaxed_positions_A": [[-6.37, -1.84, 7.21], [-7.96, -0.92, 9.63], [-6.37, -1.84, 12.19], [-7.98, -0.92, 14.72], [-6.36, -1.86, 17.11], [-3.19, -1.84, 7.21], [-4.77, -0.92, 9.63], [-3.18, -1.84, 12.19], [-4.77, -0.92, 14.72], [-3.17, -1.81, 17.15], [-4.78, 0.92, 7.21], [-6.37, 1.84, 9.63], [-4.77, 0.92, 12.19], [-6.37, 1.84, 14.72], [-4.77, 0.95, 17.13], [-6.37, 3.67, 7.21], [-7.96, 4.59, 9.63], [-6.37, 3.68, 12.19], [-7.97, 4.58, 14.71], [-6.39, 3.68, 17.16], [-1.59, 0.92, 7.21], [-3.18, 1.84, 9.63], [-1.59, 0.92, 12.19], [-3.18, 1.85, 14.73], [-1.56, 0.96, 17.2], [-3.19, 3.67, 7.21], [-4.77, 4.59, 9.63], [-3.18, 3.68, 12.19], [-4.78, 4.6, 14.72], [-3.21, 3.71, 17.2], [-4.78, 6.43, 7.21], [-6.37, 7.35, 9.63], [-4.77, 6.43, 12.19], [-6.36, 7.33, 14.72], [-4.72, 6.43, 17.18], [-7.96, -4.59, 7.21], [-0.0, 1.84, 9.63], [-7.96, -4.59, 12.19], [-9.53, -3.68, 14.72], [-7.92, 6.37, 17.2], [-0.0, 3.67, 7.21], [-1.59, 4.59, 9.63], [0.0, 3.68, 12.19], [-1.61, 4.58, 14.72], [-9.56, -1.86, 17.15], [-1.59, 6.43, 7.21], [-3.18, 7.35, 9.63], [-1.59, 6.43, 12.19], [-3.18, 7.35, 14.72], [-1.61, 6.4, 17.17], [-7.96, 0.92, 7.21], [-0.0, 7.35, 9.63], [-7.96, 0.92, 12.19], [-0.02, 7.36, 14.72], [-7.99, 0.92, 17.13], [-0.0, 9.19, 7.21], [-1.59, 10.11, 9.63], [0.0, 9.19, 12.19], [-1.59, -0.9, 14.72], [-0.05, 9.19, 17.21], [-1.36, 5.89, 31.19], [-3.08, 5.46, 28.95], [-2.59, 7.16, 27.79], [-1.37, 5.89, 26.65], [-3.08, 5.46, 24.4], [-1.38, 5.89, 22.13], [-2.59, 7.16, 20.98], [-3.09, 5.46, 19.81], [-3.56, 3.77, 31.19], [-5.28, 3.34, 28.95], [-4.79, 5.04, 27.79], [-3.57, 3.77, 26.65], [-5.29, 3.34, 24.4], [-3.57, 3.77, 22.13], [-4.8, 5.05, 20.98], [-5.25, 3.34, 19.84], [-0.63, 2.92, 31.19], [-2.35, 2.49, 28.95], [-1.86, 4.19, 27.79], [-0.63, 2.92, 26.65], [-2.35, 2.49, 24.4], [-0.65, 2.92, 22.13], [-1.87, 4.2, 20.99], [-2.35, 2.49, 19.83], [-5.77, 1.65, 31.19], [-7.49, 1.22, 28.95], [-7.0, 2.92, 27.79], [-5.77, 1.65, 26.65], [-7.49, 1.22, 24.4], [-5.77, 1.65, 22.14], [-6.99, 2.93, 20.98], [-7.46, 1.24, 19.88], [-2.83, 0.8, 31.19], [-4.55, 0.37, 28.95], [-4.06, 2.07, 27.79], [-2.84, 0.8, 26.65], [-4.55, 0.37, 24.4], [-2.83, 0.79, 22.13], [-4.06, 2.06, 20.99], [-4.54, 0.34, 19.88], [-9.44, 5.46, 31.19], [-1.61, -0.47, 28.95], [-1.12, 1.22, 27.79], [-9.45, 5.46, 26.65], [-1.61, -0.47, 24.4], [-9.45, 5.47, 22.12], [-1.14, 1.22, 20.97], [-1.62, -0.5, 19.82], [-7.97, -0.47, 31.19], [-0.14, 4.61, 28.95], [-9.2, 0.8, 27.79], [-7.98, -0.47, 26.65], [-0.15, 4.61, 24.4], [-7.99, -0.47, 22.14], [-9.2, 0.81, 20.99], [-0.17, 4.66, 19.85], [-5.03, -1.32, 31.19], [-6.75, -1.75, 28.95], [-6.26, -0.05, 27.79], [-5.04, -1.32, 26.65], [-6.76, -1.75, 24.4], [-5.04, -1.33, 22.14], [-6.27, -0.05, 21.0], [-6.78, -1.74, 19.88], [-2.1, 8.86, 31.19], [-3.81, 8.43, 28.95], [-3.33, -0.9, 27.79], [-2.1, 8.86, 26.65], [-3.82, 8.43, 24.4], [-2.1, 8.86, 22.13], [-3.33, -0.92, 20.98], [-3.84, 8.39, 19.85], [-8.71, 2.5, 31.19], [-0.88, 7.58, 28.95], [-0.39, 9.28, 27.79], [-8.71, 2.49, 26.65], [-0.88, 7.58, 24.4], [-8.71, 2.51, 22.13], [-0.38, 9.28, 20.97], [-0.87, 7.59, 19.83], [-7.24, -3.44, 31.19], [-8.96, -3.87, 28.95], [-8.47, -2.17, 27.79], [-7.24, -3.44, 26.65], [-8.96, -3.87, 24.4], [-7.26, -3.44, 22.13], [-8.49, -2.15, 20.99], [-8.99, -3.83, 19.82], [-4.3, 6.74, 31.19], [-6.02, 6.31, 28.95], [-5.53, -3.02, 27.79], [-4.31, 6.73, 26.65], [-6.02, 6.31, 24.4], [-4.31, 6.73, 22.13], [-5.55, -3.02, 21.0], [-6.05, 6.32, 19.84], [-6.5, 4.62, 31.19], [-8.22, 4.19, 28.95], [-7.73, 5.89, 27.79], [-6.51, 4.61, 26.65], [-8.22, 4.19, 24.4], [-6.52, 4.63, 22.12], [-7.75, 5.9, 20.97], [-8.2, 4.2, 19.81]], "largest_force_eV_per_A": 0.014}, "run_times": ["structure search with the learned potential PET-MAD and D3 (164 atoms): 174 s on 16 vCPUs (AMD EPYC).", "r²SCAN+rVV10 relaxation of a slab in our DFT code, 5 runs (60 to 164 atoms): 131 to 804 s each on 16 vCPUs (Intel Xeon).", "r²SCAN+rVV10 single point of a slab in our DFT code, 2 runs (164 atoms): 327 to 556 s each on 60 vCPUs (Intel Xeon).", "r²SCAN+rVV10 single point of a slab in our DFT code, 3 runs (60 to 104 atoms): 149 to 224 s each on 16 vCPUs (Intel Xeon)."]}